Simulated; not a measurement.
{"formula": "NpI3", "space_group": "Cmcm", "property": "Bader charges", "method": {"name": "r²SCAN+rVV10, with Bader's analysis of the density", "program": "our DFT code", "known_error": "In our tests on over 100 crystals, our DFT code's and VASP's mean charges of an element differed by 0.01 e in the median, and by about 0.3 e at most, in perchlorates, where our DFT code's match a calculation with all the electrons."}, "notes": ["A Bader charge is not an oxidation state: in a salt it's usually smaller, and in an alloy it also counts how the atoms share the space.", "Our own script averages the atoms' charges, and gives any maximum of the density on a bond between two like atoms of a non-metal or metalloid to those atoms.", "The values leave out spin–orbit coupling.", "The remaining notes are on the crystal's structure and ground state.", "A partly filled 5f shell has several states in r²SCAN, and a calculation can end in one that is up to 0.1 eV per atom above the lowest, with another gap and another ranking of the magnetic orders.", "The ground state's moments on neptunium are the spins alone, without the orbital moments that spin–orbit coupling brings. The real moments on neptunium, and their order, may be quite different, or they may vanish.", "r²SCAN puts the filled 5f levels of neptunium too high and the empty ones too low, so the real gap may be much wider than r²SCAN's, as it was by 1.5 to 2 eV in our tests of three dioxides.", "With spin–orbit coupling a gap in r²SCAN+rVV10 is usually too narrow, so it needn't be nearer the real one than the gap without.", "r²SCAN+rVV10 can choose the wrong magnetic order, or give one to a crystal that really has none."], "caution": "The crystal's structure or ground state is in some doubt; see the notes after the results.", "values": {"mean_charges_e": {"Np": 1.8, "I": -0.6}, "mean_basin_volumes_Å3": {"Np": 22.8, "I": 42.8}}, "structure": {"cell": {"a": 4.316, "b": 14.059, "c": 9.961}, "sites": [["Np", "4c", 0, 0.2406, 0.25], ["I", "4c", 0, 0.5789, 0.25], ["I", "8f", 0, 0.146, 0.5659]], "relaxed_in": "r²SCAN+rVV10", "starting_structure": "a calculated one from the Materials Project"}, "ground_state": {"method": "r²SCAN+rVV10", "program": "our DFT code", "energy_above_hull_meV_per_atom": 0, "magnetic_order": "antiferromagnetic"}, "notes_on_the_results": {"notes": ["The remaining notes are on the crystal's structure and ground state.", "In its magnetic order, a distortion strains the crystal by up to 0.2% and shifts atoms by up to 0.01 Å, which is averaged out in the structure that is given.", "The ground state's band edges weren't searched for again with spin–orbit coupling, so its gap with that may be too wide."]}, "run_times": {"this_property": ["Our DFT code, r²SCAN+rVV10 single point with Bader charges (16 atoms, 80 k-points, spin-polarised): 98 s on 16 vCPUs (AMD EPYC)."]}}